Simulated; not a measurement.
{"formula": "Mg5Pd6Bi", "space_group": "Cmmm", "property": "optical response and colour of a metal", "method": {"name": "r²SCAN", "program": "dft", "known_error": "In our tests on 21 metals, its reflectance near 633 nm missed the measured one by 4 percentage points in the median, but by 19 to 28 in copper, TiN and AuAl₂, and in an earlier test by 38 in VN."}, "notes": ["The spectrum is that of independent particles, without local fields or spin–orbit coupling. The free electrons' damping isn't calculated, but taken as 0.1 eV. The transitions between bands are smeared by 0.1 eV, and their lifetimes, which would smooth peaks and dips, are left out.", "A reflectance is a flat surface's at normal incidence, and the colour is that of its mirror reflection in daylight. They and ε are means over polarisations. The film is free-standing and has that mean ε, and the sunlight is AM1.5G. The sphere is far smaller than the wavelength, and a value for a range is a mean over photon energy.", "The lowest plasmon is taken as the first energy at which ε₁ rises through zero with an ε₂ under 2, or under 5 if that zero is sharp. The strongest peak of energy loss can lie far higher. Over 8 eV ε₁ often grazes zero, so the plasmon can be many eV wide, and another zero could have counted. Its energy hasn't been tested against measurement."], "structure": {"cell": {"a": 4.552, "b": 13.704, "c": 6.388}, "sites": [["Mg", "2a", 0, 0, 0], ["Mg", "4i", 0, 0.333, 0], ["Mg", "4j", 0, 0.3311, 0.5], ["Pd", "4l", 0, 0.5, 0.2341], ["Pd", "8n", 0, 0.1715, 0.2461], ["Bi", "2d", 0, 0, 0.5]], "relaxed_in": "r²SCAN", "starting_structure": "a calculated one from the Alexandria database"}, "values": {"unscreened_plasma_energy_of_free_electrons_eV": 5.25, "polarisation_of_plasmon_and_onset": "none, as they are those of the mean ε", "lowest_plasmon_eV": 11.72, "interband_onset_eV": null, "reflectance_percent": {"450 nm": 48, "550 nm": 58, "633 nm": 62, "650 nm": 64}, "permittivity_at_633_nm": {"ε1": -7.5, "ε2": 10}, "interband_ε2": {"0.5 eV": 94, "0.75 eV": 52, "1 eV": 33, "1.25 eV": 17, "1.5 eV": 12, "2 eV": 10, "3 eV": 8.4, "5 eV": 5.3}, "plasmonic_quality_−ε1/ε2_at_633_nm": 0.73, "colour_CIELAB": {"L*": 80, "a*": 0, "b*": 9, "C*": 9}, "sunlight_absorbed_by_an_opaque_piece_percent": 31, "daylight_through_a_10_nm_film_percent": 38, "width_of_hyperbolic_range_eV": 0.0, "absorption_of_a_small_sphere_in_water_um2_per_um3": {"400 to 700 nm": 27, "700 to 1350 nm": 4.2}, "mean_interband_ε2_from_800_to_2500_nm": 37}, "ground_state": {"method": "r²SCAN", "program": "dft", "energy_above_hull_meV_per_atom": 29, "magnetic_order": "none"}, "notes_on_the_results": {"notes": ["The free electrons' plasma energy is 5.25 eV (5.3 along a, 5.2 along b and 5.2 along c). The mean ε₁ first rises through zero at 6.94 eV, but with an ε₂ of 3.0 that is too damped to count as a plasmon. With such a loss a zero counts only if its width is under a fifth of its energy, and this one's width is 5.99 eV. The lowest zero that is sharp, or has little loss, is the plasmon at 11.72 eV.", "The mean ε₂ of the transitions between bands is already over 1 at 0.3 eV, the lowest energy that is looked at, so no onset is given. A clear window, in which it stays under 1 just above the plasmon, is looked for only where the plasmon lies under 5 eV.", "At 633 nm, depending on the polarisation, it reflects 57% along a, 65% along b and 63% along c, a contrast of 7 points by the unrounded values.", "The absorption of a small sphere of it in water has no strong, clear peak between 0.5 and 5 eV, but rises to 92 μm² per μm³ by 5 eV. The sphere's plasmon needs ε₁ near −3.5 and a small ε₂.", "From 6.86 eV to 7.36 eV, ε₁ is negative for one polarisation and positive for another, and that is the widest of several such stretches. But to count as hyperbolic it has to be larger in size than ε₂ in both, and no such range is 0.05 eV wide. Within that stretch it comes nearest at 7.16 eV, where ε is 0.13 + 3.2i along a, −0.12 + 3.1i along b and 0.16 + 3.0i along c.", "The remaining notes are on the crystal's structure and ground state.", "The crystal's relaxation began in space group P2/m with 12 atoms in the primitive cell, and ended within 0.03 Å of the higher symmetry of space group Cmmm."]}, "run_times": {"this_property": ["r²SCAN single point with independent-particle optics (12 atoms, 320 k-points, 80-point k-mesh for the optics, 179 bands, k·p interpolation between the k-points): 2.4 min on 4 vCPUs (AMD EPYC)."]}}